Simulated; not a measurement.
{"formula": "Tb2Rh3Sn5", "space_group": "Cmc2_1", "property": "surface energy and work function", "of": {"face": "(0 0 1)", "terminations": ["Sn (out of RhSn), with TbRh at 1.56 Å beneath it as cut", "Sn, with Rh (out of RhSn) at 0.61 Å and Rh at 0.84 Å beneath it as cut"]}, "method": {"name": "r²SCAN on a slab", "program": "our DFT code", "known_error": "In our r²SCAN tests, work functions were 0.2 eV too low on average and up to 0.7 (37 faces of 16 crystals), and five elements' mean surface energies within 21% of measurement; compounds' are untested."}, "notes": ["The surface stress is rough: in our test on one face of a metal, it went from 0.8 to 1.9 N/m with the mesh and the thickness.", "The cut isn't flat, but goes round some atoms.", "The cut breaks 15.5 Tb–Sn (3.14 to 3.67 Å), 8.6 Rh–Sn (2.69 to 2.81 Å), 8.6 Sn–Sn (3.16 to 3.29 Å) and 6.9 Tb–Rh (3.06 to 3.24 Å) bonds per nm², for the two new faces together.", "The slab's two sides differ, so its energy and stress are their means, and any pair of numbers is in the order of the terminations.", "The slab is bare and stoichiometric. A learned potential (PET-OMat) chose its cut and starting positions, from which r²SCAN relaxed it, with its middle held. A reconstruction may have been missed, and no other thickness was tried.", "The values leave out spin–orbit coupling.", "The remaining notes are on the crystal's structure and ground state.", "Tb is calculated as trivalent, with its 4f electrons held in the core, so their moment and levels are left out. Its PAW file is pslibrary's, regenerated with an added f projector that was set by agreement with VASP.", "The ground state's values with spin–orbit coupling are our DFT code's without it, plus the changes that VASP finds in r²SCAN, since our DFT code can't add it with our PAW files that hold 4f electrons in the core."], "values": {"mean_surface_energy_J_per_m2": 1.22, "work_function_eV": [3.77, 4.42], "mean_tensile_surface_stress_averaged_over_directions_N_per_m": 1.1, "outer_atoms_move_out_from_slab_middle_A": [{"Sn": -0.16}, {"Sn": -0.03}]}, "structure": {"cell": {"a": 4.414, "b": 26.386, "c": 7.22}, "sites": [["Tb", "4a", 0, 0.0246, 0], ["Tb", "4a", 0, 0.3282, 0.0212], ["Rh", "4a", 0, 0.1064, 0.7457], ["Rh", "4a", 0, 0.2776, 0.529], ["Rh", "4a", 0, 0.4494, 0.7778], ["Sn", "4a", 0, 0.0962, 0.3754], ["Sn", "4a", 0, 0.2053, 0.8145], ["Sn", "4a", 0, 0.2101, 0.2417], ["Sn", "4a", 0, 0.3799, 0.4931], ["Sn", "4a", 0, 0.4525, 0.1615]], "relaxed_in": "r²SCAN", "starting_structure": "a calculated one from the Materials Project", "slab": {"atoms": 40, "thickness_A": 14.4, "surface_cell": {"a": 4.41, "b": 13.38, "gamma": 99.5}}}, "ground_state": {"method": "r²SCAN", "program": "our DFT code", "energy_above_hull_meV_per_atom": 0, "magnetic_order_without_4f_moments": "none"}, "notes_on_the_results": {"notes": ["Another cut of this face gives 1.27 J/m², as the mean of its two sides."]}, "run_times": {"this_property": ["The learned potential PET-OMat, first guess at the structure, which DFT may not use (20 atoms): 7 s on 4 vCPUs (Intel Xeon).", "The learned potential PET-OMat, screening and relaxations of candidate slabs, 3 runs (at most 112 atoms): from 43 s (1 face) to 3.6 min (14 faces) on 16 vCPUs, summing to 5.9 min.", "Our DFT code, r²SCAN relaxation in a fixed cell, 6 runs (cell with vacuum): from 39 s (20 atoms, 45 k-points, 6 steps) to 15 min (100 atoms, 10 k-points, 11 steps) on 16 vCPUs, summing to 26 min.", "Our DFT code, r²SCAN single point, 10 runs: from 43 s (20 atoms, 104 k-points, cell with vacuum) to 8.2 min (40 atoms, 65 k-points, cell with vacuum) on 16 vCPUs, summing to 39 min.", "Together these used 19 vCPU-hours.", "These runs were for 6 cuts of its faces together."]}}